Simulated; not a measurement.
{"formula": "NaPrTe2", "space_group": "Fd-3m", "property": "point defect", "of": {"defect": "interstitial H"}, "method": {"name": "HSE06 supercell at one k-point, with the atoms held where r²SCAN+rVV10 left them after a search in PBEsol, and corrected for its size", "program": "VASP 6.6.1, with our DFT code for the band gap and the permittivities, and pydefect 0.10.1 for the correction", "known_error": "Hydrogen's levels were 0.09 eV from measured ones on average in eight semiconductors."}, "notes": ["Charges from +1 to −1 were calculated, in a supercell of 64 atoms whose images lie 12.9 Å apart. There, at one mean-value k-point, away from Γ, VASP relaxed ten defect structures with PBEsol, and then, with r²SCAN+rVV10, the best at each charge that the defect held. A relaxation stops, often at its first step in the second functional, once it is predicted to gain under 4 meV more in the first or 8 meV in the second, and that gain is counted. One that runs out of steps may have up to 50 meV left. The size correction (after Kumagai and Oba) uses a static permittivity of 15.7.", "Only its likeliest places were calculated, so a lower one may have been missed. Only the nearest neighbours are listed, so longer bonds may be left out.", "The remaining notes are on the crystal's structure and ground state.", "Pr is calculated as trivalent, with its 4f electrons held in the core, so their moment and levels are left out. Its PAW file is pslibrary's, regenerated with an added f projector that was set by agreement with VASP.", "The gap in r²SCAN+rVV10 is typically 20 to 30% too narrow, by our tests.", "With spin–orbit coupling a gap in r²SCAN+rVV10 is usually too narrow, so it needn't be nearer the real one than the gap without.", "The ground state's values with spin–orbit coupling are our DFT code's without it, plus the changes that VASP finds in r²SCAN, since our DFT code can't add it with our PAW files that hold 4f electrons in the core."], "caution": "The crystal's structure or ground state is in some doubt; see the notes after the results.", "values": {"host_band_gap_eV": 1.62, "stable_charges": [1, -1], "transition_levels": [{"charges": "+1/-1", "above_valence_band_eV": 0.88, "below_conduction_band_eV": 0.75}]}, "structure": {"origin_choice": 2, "cell": {"a": 12.869}, "sites": [["Na", "16c", 0, 0, 0], ["Pr", "16d", 0.5, 0.5, 0.5], ["Te", "32e", 0.2516, 0.2516, 0.2516]], "relaxed_in": "r²SCAN+rVV10", "starting_structure": "a measured one from the Crystallography Open Database"}, "ground_state": {"method": "r²SCAN+rVV10", "program": "our DFT code", "energy_above_hull_meV_per_atom": 0, "magnetic_order_without_4f_moments": "none"}, "notes_on_the_results": {"notes": ["VASP then ran HSE06 on four of the defect's structures and on the perfect cell, with the atoms held. Those are the states that were stable in r²SCAN or might become so, and the hybrid hasn't tested any other charge. The valence-band top is the perfect cell's highest level, moved by r²SCAN's step from its k-point to the true top, and the gap of 1.6 eV is HSE06's by our DFT code. These values leave out spin–orbit coupling, which narrows the ground state's gap by 0.29 eV. The 4f electrons of Pr are held in the core, so any band edge, level or trapping that they would bring is left out.", "As the Fermi level rises through the gap, the defect's charge goes from +1 to −1. (+1/−1) lies 0.88 eV above the valence-band top and 0.75 eV below the conduction-band bottom. It takes more than one electron at once (negative U), and there the charge 0 lies 0.42 eV higher.", "Counting from the valence-band top, the study from r²SCAN+rVV10's energies, in the same gap, has (+1/−1) at 0.76 eV.", "At a charge of +1, it has 1 Te at 1.75 Å. At a charge of −1, it has 4 Pr at 2.52 Å and 4 Te at 3.01 Å.", "The remaining notes are on the crystal's structure and ground state.", "The ground state's band edges weren't searched for again with spin–orbit coupling, so its gap with that may be too wide."]}, "run_times": {"this_property": ["Our DFT code, r²SCAN single point, 2 runs (16 atoms): 5 s (16 k-points) and 10 s (4×4×4 k-mesh) on 4 vCPUs.", "Our DFT code, r²SCAN single point with band energies, 3 runs (16 atoms): from 9 s (16 k-points, bands at 2 k-points) to 35 s (16 k-points, bands at 22 k-points) on 4 vCPUs (Intel Xeon), summing to 59 s.", "Our DFT code, HSE06 single point (16 atoms, 3×3×3 k-mesh): 66 s on 16 vCPUs (Intel Xeon).", "Our DFT code, r²SCAN DFPT Γ-point phonons, permittivity and Born charges with their ground state (16 atoms, 4×4×4 k-mesh, 6×6×6 k-mesh for the field's response in a reduced basis): 2.1 min on one H100 GPU.", "pydefect, finite-size charge corrections, 18 runs: 2 s each on 4 vCPUs, summing to 36 s.", "Its runs, timed or not, include those on the perfect crystal, and the semilocal search for the defect's structures."]}}